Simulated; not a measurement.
{"step": "SiH2F2* → SiHF2* + H*", "face": "NiSi(111)", "about": "Part of a network of reactions for the thermal atomic layer deposition of NiSi on itself. The slab was cut from the crystal at rev-vdW-DF2's lattice (a = 5.156, b = 3.364, c = 5.600 Å), and is 8.2 Å thick, with its lowest 57% of atoms held and Ni and Si outermost. In rev-vdW-DF2 it had the lowest surface energy, by only 1 to 3%, of 39 endings of 9 low-index faces that aren't polar, each in its smallest cell, at chemical potentials midway between those of the film's equilibria with its two neighbouring solids. In rev-vdW-DF2's tests of this slab with Cl, CO and an adatom, a finer k-mesh than the energies' moved an energy of adsorption by up to 0.01 eV (0.8%), a wider cell (where the site was the same) by 0.009 eV (0.7%), and more held layers by 0.03 eV (2.3%), where the percentages are of those energies' mean size.", "method": "Plane-wave PAW DFT in our DFT code. rev-vdW-DF2 made the structures and vibrations, from starts that learned potentials proposed, and r²SCAN+rVV10, optB88-vdW and RPBE are single points on those structures. optB88-vdW is close kin to rev-vdW-DF2, so their agreement shows little, and RPBE has no dispersion, so it binds large fragments too weakly. A star marks what is adsorbed. Each fragment is alone in its cell on a clean face, where a film that grows is crowded and rough. Energies are electronic, with no zero-point energy unless they say so. The slab is Ni42Si48, with its lowest 51 atoms held, in a cell of 1.16 nm² by 25 Å, with a dipole correction. Its k-mesh is 2×2 shifted for structures and 3×3 shifted for energies, which are extrapolated from a Gaussian smearing of 0.2 eV. Each energy had a search for lower electronic states. rev-vdW-DF2's also tested for a magnet, and the other methods have spin only where it found one. Wavenumbers are with the slab held still, so by the reduced mass the stretch of a bond to one of its atoms is too low, by up to about half where that atom is much the lighter. Reactants and products are each at their lowest found, and apart, from runs that aren't among those timed here. For a metal complex that any cycle doses, a whole silane, H2, O2, O3 and N2O, that is only among the forms in which it lands from the gas. Free molecules and solids were relaxed in rev-vdW-DF2 too, in cells and meshes of their own, and each method has one cutoff for them and the slab. Atoms count as bonded within 1.22 times the sum of their covalent radii plus 0.1 Å, and hollows of different stacking aren't told apart.", "search": "The learned potential PET-MAD began 18 scans and 40 guesses with the bonds half made, and refined the lowest, which it also tried at 24 other places. Another learned potential climbed from 32 copies of the lowest tops. DFT tried 3 of the lowest paths, and a lower one may exist. Moves between sites and conformers are taken to be faster than the step. One calculator jumped between all these structures, which is the likely cause of any warning on its trajectory's energy.", "known_errors": ["Against 15 barriers of small molecules on Ru, Rh, Ir and NiAl, derived from measurements (three are those of functionals that match molecular beams, one of them RPBE), the mean absolute error was 0.41 eV (46% of the mean size) in rev-vdW-DF2, 0.50 (55%) in r²SCAN+rVV10, 0.35 (39%) in optB88-vdW and 0.16 (18%) in RPBE. On average rev-vdW-DF2 put the 7 from the gas 0.56 eV (77%) too low, the 5 splittings on the surface 0.29 eV (31%) too low and the 3 recombinations 0.28 eV (22%) too high. In rev-vdW-DF2, 29 differences between them of over 0.2 eV (0.87 on average) were 58% off, and 86% had the right sign. So rev-vdW-DF2 missed our pass mark (0.2 eV and 25%, with differences under 50% off and 85% right in sign). RPBE met it. Trends between faces are barely tested. No measured case had a halogen, a precursor or a large ligand, or was on Mo or a silicide.", "A random 162 steps were searched again on PET-MAD alone, about three times as hard and from another seed. In rev-vdW-DF2 its top was over 0.1 eV lower (about 14% of a typical barrier) in 24, and that much higher in 11. Only 10 of the lower ones were converged saddles that lead to the products, and those were at most 0.5 eV lower.", "As a test of the program alone, VASP made r²SCAN+rVV10 single points on the same structures for 1099 steps of smaller fragments without spin. Its barriers differed from our DFT code's by a mean 0.004 eV (0.6% of their mean size), and by at most 0.03."], "outcome": "The top is a saddle that was converged on DFT's forces, with a negative curvature along its mode. DFT relaxations from its two sides gave the structures before and after it. Those could stop at 0.05 eV/Å, so either may be a shelf and no true minimum.", "top_above_the_reactants_eV": {"rev-vdW-DF2": 0.2, "r²SCAN+rVV10": 0.14, "optB88-vdW": 0.27, "RPBE": 0.33, "range": "0.19 eV, 81% of their mean size (0.13 eV without RPBE)"}, "top_above_the_free_molecule_eV": {"rev-vdW-DF2": -0.07, "r²SCAN+rVV10": -0.16, "optB88-vdW": -0.06, "RPBE": 0.46, "range": "0.62 eV, 331% of their mean size (0.10 eV without RPBE)", "signs": "differ, but only by RPBE's"}, "reaction_energy_eV": {"rev-vdW-DF2": -1.14, "r²SCAN+rVV10": -1.35, "optB88-vdW": -1.12, "RPBE": -1.1, "range": "0.25 eV, 21% of their mean size (0.23 eV without RPBE)", "signs": "agree"}, "rates": {"about": "By transition-state theory, at kT/h over the highest in free energy of the top and the two sides, with no tunnelling, diffusion or count of equivalent paths. Where two fragments meet, a constant is per site, and is to be multiplied by both coverages. The adsorbate's atoms vibrate harmonically on a rigid slab, with imaginary modes and those under 50 cm⁻¹ raised to that, which understates the entropy of what is loosely bound.", "°C": [200, 300, 400], "forward": {"rev-vdW-DF2_zero_point_change_to_the_top_eV": -0.01, "rev-vdW-DF2_prefactor_over_the_top_at_300_°C_per_s": "2.9e+11", "log10_rate_constant_per_s": {"rev-vdW-DF2": [9.5, 9.8, 10.0], "r²SCAN+rVV10": [10.1, 10.3, 10.5], "optB88-vdW": [8.7, 9.2, 9.5], "RPBE": [8.0, 8.6, 9.0], "range": [2.1, 1.7, 1.5], "range_without_RPBE": [1.4, 1.1, 1.0]}}, "backward": {"rev-vdW-DF2_zero_point_change_to_the_top_eV": 0.01, "rev-vdW-DF2_prefactor_over_the_top_at_300_°C_per_s": "3.8e+12", "log10_rate_constant_per_s": {"rev-vdW-DF2": [-1.8, 0.7, 2.5], "r²SCAN+rVV10": [-3.4, -0.6, 1.3], "optB88-vdW": [-2.3, 0.3, 2.1], "RPBE": [-2.8, -0.1, 1.8], "range": [1.6, 1.3, 1.2], "range_without_RPBE": [1.6, 1.3, 1.2]}}, "from_the_gas": {"about": "Of an ideal gas that is trapped at every collision, and then either leaves or takes this step, on 15 sites a nm².", "collisions_per_site_and_s_at_10_Pa": [9800.0, 8900.0, 8200.0], "log10_chance_per_collision": {"rev-vdW-DF2": [-3.2, -3.2, -3.2], "r²SCAN+rVV10": [-2.2, -2.4, -2.5], "optB88-vdW": [-3.3, -3.3, -3.2], "RPBE": [-8.9, -7.9, -7.1], "range": [6.7, 5.5, 4.6], "range_without_RPBE": [1.1, 0.9, 0.7]}}}, "in_rev-vdW-DF2": {"apart": {"SiH2F2*": "no bond to the slab", "SiHF2*": "Si to 1 Si", "H*": "H to 1 Si"}, "along_the_path": {"before": {"eV_against_the_top_on_the_structures_mesh": -0.2, "parting_Si2–H3_Å": 1.48, "bonded": "no bond to the slab"}, "top": {"eV_against_the_top_on_the_structures_mesh": 0.0, "parting_Si2–H3_Å": 1.56, "bonded": "Si to 1 Ni; H to 1 Ni"}, "after": {"eV_against_the_top_on_the_structures_mesh": -0.41, "parting_Si2–H3_Å": 2.95, "bonded": "Si to 1 Ni and 1 Si; H to 1 Ni and 1 Si; H to 1 Si"}}, "at_the_top": {"bonds_to_the_slab_Å": {"Si2–Ni(s)": [2.7], "H3–Ni(s)": [1.67]}, "own_bonds_Å": {"F1–Si2": 1.6, "Si2–H3": 1.56, "Si2–H4": 1.48, "Si2–F5": 1.6}, "bader_charge_e": -0.05, "bader_charges_e": {"F1": -0.86, "Si2": 2.91, "H3": -0.61, "H4": -0.65, "F5": -0.84}, "work_function_eV": {"clean": 4.92, "with_it": 5.04}, "d_band_centre_of_the_bonded_atoms_when_clean_eV": -2.02, "largest_move_of_a_slab_atom_Å": 0.19, "wavenumbers_cm-1": "32i 34 44 46 138 259 300 558 754 787 811 888 1247 1689 2202", "structure_Å": "F1 0.00 0.00 2.48; Si2 -1.11 1.16 2.42; H3 -2.34 0.69 1.58; H4 -0.46 2.48 2.24; F5 -1.82 1.17 3.85; Ni(s) -2.11 0.84 -0.07"}}, "notes": ["SiH2F2* is taken as it lands from the gas, with no full bond from its Si to the slab. A form with one may be much lower, and may be the one in which it lands on another face.", "In RPBE the reactant lies above the free molecule at this structure, so that method's rates here mean little."], "run_times": ["a search for a fragment's poses with the learned potential PET-MAD (95 atoms): 753 s on 16 vCPUs (AMD EPYC).", "a search for a step's saddles with the learned potential PET-MAD (95 atoms): 1,665 s on 16 vCPUs (AMD EPYC).", "rev-vdW-DF2 search for a saddle and its ends in our DFT code, with the learned potential PET-MAD choosing the steps, 2 runs (95 atoms): 401 to 3,296 s each on 16 vCPUs (AMD EPYC).", "rev-vdW-DF2 relaxation of a slab in our DFT code (90 atoms): 40 s on 16 vCPUs (AMD EPYC).", "rev-vdW-DF2 single point on a slab in our DFT code, with a search for lower electronic states, 3 runs (90 to 95 atoms): 27 to 373 s each on 16 vCPUs (AMD EPYC).", "r²SCAN+rVV10 single point on a slab in our DFT code, with a search for lower electronic states, 2 runs (90 to 95 atoms): 126 to 250 s each on 16 vCPUs (AMD EPYC).", "optB88-vdW single point on a slab in our DFT code, with a search for lower electronic states, 2 runs (90 to 95 atoms): 44 to 87 s each on 16 vCPUs (AMD EPYC).", "RPBE single point on a slab in our DFT code, with a search for lower electronic states, 2 runs (90 to 95 atoms): 29 to 70 s each on 16 vCPUs (AMD EPYC).", "searches for saddles and their ends with a learned potential, and not DFT (95 atoms): 32 s on one shared H100.", "rev-vdW-DF2 force constants of an adsorbate by finite differences in our DFT code (95 atoms): 530 s on 16 vCPUs (AMD EPYC)."]}